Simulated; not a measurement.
{"formula": "V4MnAl", "space_group": "C2/m", "property": "orbital make-up of the electronic states", "method": {"name": "r²SCAN, with Löwdin's projections of the states", "program": "our DFT code", "known_error": "In our tests on 61 crystals, our DFT code and VASP agreed within 0.05 eV on a centre and 1 point on a share nine times in ten, but another choice of orbitals often changes a share by 10 to 60% of itself, and typically moves a centre by 0.1 eV, or by 0.3 for an early metal's d and 0.7 for a metal's p."}, "notes": ["Our DFT code projects the states on free atoms' orbitals, made orthogonal by Löwdin's method, and our own script averages over energy, so counts and shares are approximate.", "A shell's centre is the mean energy of the middle 80% of its filled states, over all its element's atoms, and its marks are the means around their 10% and 90% points. Its count includes its share of the bonds, so a formally empty shell has one too.", "Energies are from the Fermi level, and states are counted down to −12 eV, or −17 for V 3d and Al 3p. A shell may have gaps between its marks, so its centre is a mean and needn't be a level. Weight in a distant band can pull a mark far out, and the centre too.", "Densities of states are of both spins, and are converged to about 5%, except beside narrow peaks and in dips. Those at the Fermi level are averaged over about 0.1 eV, so beside a steep edge they take in its tail.", "The rest of the states lies in shells that aren't named, such as most elements' outer s, or in no orbital, as between the atoms. Most metals' empty p shells aren't projected on, so their neighbours' counts and shares take in part of that weight.", "The remaining notes are on the crystal's structure and ground state.", "r²SCAN can give a metal moments that are too large, or that the real one lacks, and can choose the wrong order."], "structure": {"cell": {"a": 8.988, "b": 4.211, "c": 5.214, "beta": 124.98}, "sites": [["V", "4i", 0.3212, 0, 0.1526], ["V", "4i", 0.3396, 0, 0.658], ["Mn", "2a", 0, 0, 0], ["Al", "2c", 0, 0, 0.5]], "relaxed_in": "r²SCAN", "starting_structure": "a calculated one from the Alexandria database"}, "values": {"filled_shells": {"V 3d": {"electrons_per_atom": 4.0, "centre_eV": -1.59, "lower_mark_eV": -3.4, "upper_mark_eV": -0.4}, "Mn 3d": {"electrons_per_atom": 5.8, "centre_eV": -2.3, "lower_mark_eV": -3.5, "upper_mark_eV": -0.7}, "Al 3p": {"electrons_per_atom": 2.7, "centre_eV": -2.92, "lower_mark_eV": -4.9, "upper_mark_eV": -0.8}}, "states_at_the_fermi_level_per_eV_per_atom": 0.77, "mean_states_per_eV_per_atom_in_ranges_from_the_fermi_level": {"−1.5 to 0 eV": 1.22, "−0.3 to 0 eV": 0.85, "0 to 0.3 eV": 0.65, "0 to 1.5 eV": 0.83}, "shares_at_the_fermi_level_percent": {"V 3d": 70, "Mn 3d": 13, "Al 3p": 5, "the rest": 12}, "states_at_the_fermi_level_per_eV_per_atom_of_its_element": {"V 3d": 0.81, "Mn 3d": 0.62, "Al 3p": 0.24}}, "ground_state": {"method": "r²SCAN", "program": "our DFT code", "energy_above_hull_meV_per_atom": 119, "magnetic_order": "antiferromagnetic"}, "notes_on_the_results": {"notes": ["Within 1.5 eV of the Fermi level the density of states, per eV and atom and averaged over about 0.1 eV, is highest (1.64) at −1.00 eV. Within 1.5 eV of the Fermi level it is lowest (0.63) at +0.25 eV."]}, "run_times": {"this_property": ["Our DFT code, r²SCAN single point with density of states (12 atoms, 10×10×10 k-mesh, 17×17×17 k-mesh for the density of states, spin-polarised): 4.0 min on 16 vCPUs (Intel Xeon)."]}}